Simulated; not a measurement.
{"formula": "Li4Y3PuSe8", "space_group": "R-3m", "property": "orbital make-up of the electronic states", "method": {"name": "r²SCAN, with Löwdin's projections of the states", "program": "our DFT code", "known_error": "In our tests on 61 crystals, our DFT code and VASP agreed within 0.05 eV on a centre and 1 point on a share nine times in ten, but another choice of orbitals often changes a share by 10 to 60% of itself, and typically moves a centre by 0.1 eV, or by 0.3 for an early metal's d and 0.7 for a metal's p."}, "notes": ["Our DFT code projects the states on free atoms' orbitals, made orthogonal by Löwdin's method, and our own script averages over energy, so counts and shares are approximate.", "A shell's centre is the mean energy of the middle 80% of its filled states, over all its element's atoms, and its marks are the means around their 10% and 90% points. Its count includes its share of the bonds, so a formally empty shell has one too.", "In reality the 5f states of Pu are much changed by spin–orbit coupling and by correlation, which are left out, so their figures are only a rough guide.", "The shares of the highest filled and the lowest empty state are means over any states that are degenerate with them. Those within 0.3 eV can differ, since a flatter band nearby can outweigh that state.", "The rest of the states lies in shells that aren't named, such as most elements' outer s, or in no orbital, as between the atoms. Most metals' empty p shells aren't projected on, so their neighbours' counts and shares take in part of that weight.", "The d shells of Y and Pu are wide enough to take in part of the neighbours' states, so their weight in the filled states can be too high.", "These states are calculated without spin–orbit coupling, which would split Se 4p.", "The remaining notes are on the crystal's structure and ground state.", "A partly filled 5f shell has several states in r²SCAN, and a calculation can end in one that is up to 0.1 eV per atom above the lowest, with another gap and another ranking of the magnetic orders.", "r²SCAN puts the filled 5f levels of plutonium too high and the empty ones too low, so the real gap may be much wider than r²SCAN's.", "With spin–orbit coupling a gap in r²SCAN is usually too narrow, so it needn't be nearer the real one than the gap without.", "r²SCAN can choose the wrong magnetic order, or give one to a crystal that really has none."], "caution": "The crystal's structure or ground state is in some doubt; see the notes after the results.", "values": {"filled_shells": {"Y 4d": {"electrons_per_atom": 1.8, "centre_eV": null, "lower_mark_eV": null, "upper_mark_eV": -1.8}, "Pu 6d": {"electrons_per_atom": 2.1, "centre_eV": null, "lower_mark_eV": null, "upper_mark_eV": -2.0}, "Pu 5f": {"electrons_per_atom": 5.3, "centre_eV": -0.57, "lower_mark_eV": -2.0, "upper_mark_eV": -0.1}, "Se 4p": {"electrons_per_atom": 4.8, "centre_eV": -2.54, "lower_mark_eV": -3.8, "upper_mark_eV": -1.4}}, "shares_within_0.3_eV_of_the_valence_band_top_percent": {"Pu 5f": 90, "Se 4p": 8, "Y 4d": 1, "the rest": 1}, "shares_within_0.3_eV_of_the_conduction_band_bottom_percent": {"Pu 5f": 86, "Se 4p": 8, "Y 4d": 4, "the rest": 2}, "shares_of_the_highest_filled_state_percent": {"Pu 5f": 61, "Se 4p": 37, "the rest": 2}, "shares_of_the_lowest_empty_state_percent": {"Pu 5f": 90, "Y 4d": 6, "Se 4p": 2, "the rest": 1}}, "structure": {"cell": {"a": 8.185, "c": 19.455}, "sites": [["Li", "3a", 0, 0, 0], ["Li", "9e", 0.5, 0, 0], ["Y", "9d", 0.5, 0, 0.5], ["Pu", "3b", 0, 0, 0.5], ["Se", "6c", 0, 0, 0.2505], ["Se", "18h", 0.1641, 0.8359, 0.0824]], "relaxed_in": "r²SCAN", "starting_structure": "a calculated one from the Alexandria database"}, "ground_state": {"method": "r²SCAN", "program": "our DFT code", "energy_above_hull_meV_per_atom": 1, "magnetic_order": "antiferromagnetic", "kind_of_order_is_decided_in_this_method": false}, "notes_on_the_results": {"notes": ["Part of Y 4d lies far down, among the s bands, which pull its lower mark down to −11.2 eV, and can pull its centre too, which comes out at −3.51 eV, so neither is given as a value.", "Part of Pu 6d lies far down, among the s bands, which pull its lower mark down to −12.7 eV, and can pull its centre too, which comes out at −4.60 eV, so neither is given as a value.", "Energies are from the valence-band top, and states are counted down to −12 eV, or −17 for Y 4d, Pu 6d and Se 4p. A shell may have gaps between its marks, so its centre is a mean and needn't be a level. Weight in a distant band can pull a mark far out, and the centre too.", "The remaining notes are on the crystal's structure and ground state.", "The ground state's moments on plutonium are the spins alone, without the orbital moments that spin–orbit coupling brings. The real moments on plutonium, and their order, may be quite different, or they may vanish.", "The magnetic order is undecided, since the lowest states are too close to rank with confidence. The spins lie 8.0 Å or more apart and hardly couple, so they would be paramagnetic at all but the lowest temperatures.", "A distortion to a lower symmetry strains the crystal by up to 0.2%, which is averaged out in the structure that is given.", "The ground state's band edges weren't searched for again with spin–orbit coupling, so its gap with that may be too wide."]}, "run_times": {"this_property": ["Our DFT code, r²SCAN single point with density of states (32 atoms, 5×5×5 k-mesh, 9×9×9 k-mesh for the density of states, spin-polarised): 12 min on 16 vCPUs (Intel Xeon)."]}}